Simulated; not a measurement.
{"formula": "Sr2Ni3PtSb4", "space_group": "P-4m2", "property": "band gap", "method": {"name": "HSE06, without phonons or spin–orbit coupling", "program": "dft", "known_error": "In our tests HSE06 closed several narrow gaps, of up to 0.3 eV, and an optical one of 0.75 eV. A zero can also be false where the real crystal has a lower symmetry."}, "values": {"band_gap_eV": 0.0, "band_gap_with_spin_orbit_eV": null}, "structure": {"cell": {"a": 4.549, "c": 10.277}, "sites": [["Sr", "2g", 0, 0.5, 0.244], ["Ni", "1a", 0, 0, 0], ["Ni", "2g", 0, 0.5, 0.6183], ["Pt", "1b", 0.5, 0.5, 0], ["Sb", "1c", 0.5, 0.5, 0.5], ["Sb", "1d", 0, 0, 0.5], ["Sb", "2g", 0, 0.5, 0.8665]], "relaxed_in": "r²SCAN", "starting_structure": "a calculated one from the Alexandria database"}, "ground_state": {"method": "r²SCAN", "program": "dft", "energy_above_hull_meV_per_atom": 27, "band_gap_eV": 0.0, "band_gap_with_spin_orbit_eV": 0.0, "magnetic_order": "none"}, "notes_on_the_results": {"notes": ["HSE06 with spin–orbit coupling wasn't run, since so plain a metal would have no gap with it either."]}, "run_times": {"this_property": ["HSE06 single point with band energies (10 atoms, 72 k-points, bands at 5 k-points): 33 s on 16 vCPUs (AMD EPYC)."]}}